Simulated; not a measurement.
{"material": "amorphous Sc₀.₇Al₀.₃O₁.₅ on InSb", "family": "amorphous insulators on silicon, germanium and other cubic channels", "design": {"channel": "InSb", "host": "Sc", "guest": "Al", "share": 0.3, "nitrogen": 0}, "what": "one cell of amorphous Sc₀.₇Al₀.₃O₁.₅", "formula": "Al13Sc31O66", "method": "Quenched from the melt with the learned potential PET-MAD, which also gave the vibrations, and relaxed with its cell in r²SCAN (our DFT code). The gap with vibrations is from one snapshot, so its difference from the gap at rest is noisy. A gap is at Γ. It passes over one filled level for every 20 anions, and up to as many empty ones that are spread over fewer than ten atoms. Our DFT code is version 0.2.0, and VASP is version 6.6.1, in our patched build r10. PET-MAD gives forces in two ways, as the gradient of its energy and by a quicker direct prediction, which needn't agree with it. This cell was quenched with the gradient, and the glasses in the method's own check against measurements with the direct forces. The optical permittivity is from r²SCAN in VASP.", "check_against_measurements": {"summary": "This method failed its check, against internal photoemission from one group on 12 channels and photoemission from seven groups on silicon. Between channels, a change in the insulator's conduction edge over the channel's valence edge was 0.68 eV off (root mean square), where 0.5 was allowed and predicting no change gives 0.70. A change of insulator was 0.69 eV off for electrons, against 0.64, and 0.87 for holes, against 0.92. Without silica, both were about twice as far off as predicting no change. Against internal photoemission, the conduction edges of insulators other than silica lay 0.5 eV too low on silicon, on average, and 0.5 eV too high on germanium. Barriers for holes were 0.7 eV too high on average, and Al₂O₃'s and HfO₂'s on silicon 0.9 to 2.3 eV too high. Nine of the alloy channels weren't compared, SiGe among them. The channel's gap, which the barrier for electrons subtracts, is unchecked, as are the density, the permittivity and the bonds.", "properties": {}}, "caveats": ["By our own rule, a cell is partly crystallised if its cations' strongest Bragg peak is over half a perfect crystal's. Glassy ones have 0.15 to 0.4 of it, and some lie between.", "The hybrid's gaps of these glasses can miss those of real films by about 2 eV either way. Silica's is 9.9 eV against a measured 8.9 (Afanas'ev and Stesmans, 2000)."], "quench_ps": 13.8, "partly_crystallised": false, "density_g_cm3": 3.486, "optical_permittivity_zz": 3.754, "gap_ev": {"r2scan": 4.706, "hse06": 5.878, "dielectric_dependent_pbe0": 6.789, "dielectric_dependent_pbe0_with_vibrations": 6.421}, "cations": {"Al": {"anions_around": 4.308, "median_bond_angstrom": 1.791}, "Sc": {"anions_around": 5.871, "median_bond_angstrom": 2.116}}, "largest_force_left_ev_angstrom": 0.043, "structure_from_learned_potential": {"lattice_angstrom": [[11.005, 0.0, 0.0], [0.0, 11.005, 0.0], [0.0, 0.0, 11.005]], "sites_fractional": [["O", 0.5314, 0.0409, 0.7789], ["Sc", 0.2006, 0.9453, 0.1478], ["O", 0.5746, 0.7297, 0.2131], ["O", 0.7439, 0.9576, 0.6875], ["O", 0.1662, 0.8315, 0.5206], ["Sc", 0.3228, 0.1845, 0.0399], ["Sc", 0.8574, 0.6826, 0.9819], ["Sc", 0.4198, 0.7133, 0.8575], ["Sc", 0.1226, 0.1339, 0.3605], ["O", 0.7908, 0.8057, 0.1021], ["Sc", 0.429, 0.8576, 0.594], ["O", 0.1597, 0.3006, 0.4651], ["O", 0.1938, 0.0268, 0.9716], ["O", 0.0846, 0.4133, 0.7656], ["O", 0.0092, 0.689, 0.86], ["O", 0.3933, 0.3537, 0.0829], ["Al", 0.2946, 0.2372, 0.5427], ["O", 0.5225, 0.7897, 0.7302], ["Sc", 0.6549, 0.8808, 0.8322], ["O", 0.469, 0.2588, 0.3117], ["Al", 0.7285, 0.0386, 0.3251], ["Al", 0.7358, 0.4159, 0.0436], ["Sc", 0.9194, 0.0108, 0.7282], ["O", 0.1653, 0.2717, 0.9548], ["O", 0.9765, 0.1572, 0.8289], ["O", 0.2503, 0.7542, 0.887], ["O", 0.4459, 0.5895, 0.0075], ["Sc", 0.1665, 0.5921, 0.8076], ["O", 0.3752, 0.7162, 0.4801], ["O", 0.7557, 0.7099, 0.8263], ["Sc", 0.7616, 0.7362, 0.2729], ["Al", 0.0562, 0.7323, 0.1632], ["O", 0.8089, 0.4588, 0.8741], ["O", 0.5025, 0.1407, 0.092], ["O", 0.7059, 0.579, 0.0413], ["Sc", 0.4267, 0.5218, 0.6399], ["O", 0.2469, 0.1382, 0.2044], ["Al", 0.1695, 0.9699, 0.6058], ["O", 0.804, 0.5666, 0.3023], ["O", 0.0765, 0.6177, 0.6368], ["Al", 0.2125, 0.6792, 0.5407], ["O", 0.3189, 0.9867, 0.6663], ["O", 0.1629, 0.5561, 0.4404], ["O", 0.544, 0.7995, 0.9747], ["Sc", 0.4964, 0.65, 0.369], ["Sc", 0.7259, 0.8626, 0.5239], ["Al", 0.5766, 0.6679, 0.0666], ["Al", 0.8953, 0.2107, 0.1678], ["O", 0.0516, 0.0442, 0.5194], ["O", 0.8971, 0.9171, 0.8811], ["O", 0.9788, 0.5991, 0.1064], ["Sc", 0.459, 0.4143, 0.9173], ["O", 0.902, 0.8229, 0.5763], ["Sc", 0.259, 0.4311, 0.3581], ["Sc", 0.2934, 0.5771, 0.1216], ["O", 0.1402, 0.4523, 0.2133], ["O", 0.9892, 0.7269, 0.3098], ["O", 0.5622, 0.95, 0.5286], ["Sc", 0.407, 0.0817, 0.2998], ["O", 0.2142, 0.734, 0.1646], ["O", 0.6711, 0.711, 0.441], ["O", 0.9278, 0.4517, 0.4557], ["O", 0.0948, 0.9655, 0.2919], ["Sc", 0.9848, 0.5414, 0.3113], ["Al", 0.5267, 0.2932, 0.1617], ["O", 0.6628, 0.3667, 0.1816], ["O", 0.8867, 0.3463, 0.0785], ["O", 0.7255, 0.1995, 0.7637], ["O", 0.9828, 0.115, 0.074], ["O", 0.9634, 0.2281, 0.3103], ["Sc", 0.8583, 0.9691, 0.0518], ["O", 0.3045, 0.6498, 0.6824], ["Al", 0.2129, 0.3245, 0.8046], ["Sc", 0.7433, 0.5269, 0.4736], ["O", 0.9388, 0.2868, 0.6188], ["O", 0.8105, 0.9014, 0.3591], ["Sc", 0.9191, 0.6922, 0.6949], ["O", 0.7851, 0.0977, 0.1895], ["O", 0.6179, 0.3355, 0.9569], ["O", 0.5489, 0.5161, 0.4922], ["Sc", 0.6009, 0.1583, 0.9082], ["Sc", 0.5496, 0.942, 0.1159], ["O", 0.4096, 0.2162, 0.8707], ["O", 0.3272, 0.4382, 0.7866], ["Sc", 0.8753, 0.3034, 0.7826], ["O", 0.4708, 0.1995, 0.599], ["Sc", 0.6367, 0.1003, 0.6269], ["O", 0.0851, 0.9377, 0.7371], ["O", 0.5514, 0.5319, 0.7812], ["O", 0.359, 0.3889, 0.5226], ["O", 0.6796, 0.0038, 0.9774], ["O", 0.0308, 0.8585, 0.071], ["Sc", 0.0052, 0.8786, 0.4247], ["Al", 0.3925, 0.1209, 0.7327], ["Sc", 0.8622, 0.2621, 0.4625], ["Al", 0.7117, 0.5568, 0.7866], ["O", 0.7065, 0.3464, 0.4868], ["Al", 0.0761, 0.1356, 0.9498], ["O", 0.2485, 0.2101, 0.6959], ["Sc", 0.0607, 0.4333, 0.0526], ["O", 0.2947, 0.1057, 0.4452], ["O", 0.384, 0.537, 0.2777], ["O", 0.3791, 0.9418, 0.1715], ["Sc", 0.061, 0.4286, 0.5753], ["Sc", 0.5324, 0.3295, 0.4651], ["O", 0.7936, 0.5634, 0.6468], ["O", 0.1917, 0.5228, 0.9781], ["Sc", 0.0992, 0.8558, 0.8952], ["O", 0.5801, 0.0007, 0.2849], ["O", 0.7487, 0.1094, 0.468]]}, "structure_after_r2scan": {"lattice_angstrom": [[10.758, -0.001, 0.047], [-0.001, 11.04, -0.113], [0.047, -0.113, 11.234]], "sites_fractional": [["O", 0.535, 0.0392, 0.7767], ["Sc", 0.1985, 0.9432, 0.1431], ["O", 0.57, 0.7217, 0.2169], ["O", 0.756, 0.9388, 0.6881], ["O", 0.1641, 0.8309, 0.5217], ["Sc", 0.3289, 0.181, 0.0401], ["Sc", 0.856, 0.6723, 0.9837], ["Sc", 0.4229, 0.7071, 0.8607], ["Sc", 0.1129, 0.1388, 0.3463], ["O", 0.7853, 0.7987, 0.1019], ["Sc", 0.4267, 0.8595, 0.6005], ["O", 0.1341, 0.3051, 0.4658], ["O", 0.1875, 0.0296, 0.9751], ["O", 0.0772, 0.4155, 0.7751], ["O", 0.0063, 0.696, 0.8638], ["O", 0.4134, 0.3482, 0.0865], ["Al", 0.2638, 0.2416, 0.5406], ["O", 0.5181, 0.7914, 0.736], ["Sc", 0.6524, 0.8787, 0.8337], ["O", 0.4913, 0.254, 0.3069], ["Al", 0.7229, 0.0357, 0.3327], ["Al", 0.7472, 0.4126, 0.0205], ["Sc", 0.9094, 0.0321, 0.7499], ["O", 0.1724, 0.2762, 0.9636], ["O", 0.0053, 0.1724, 0.8257], ["O", 0.25, 0.7583, 0.8819], ["O", 0.4467, 0.5867, 0.011], ["Sc", 0.1628, 0.5957, 0.8149], ["O", 0.3733, 0.7223, 0.4848], ["O", 0.7548, 0.7143, 0.8327], ["Sc", 0.76, 0.7324, 0.2715], ["Al", 0.0569, 0.7289, 0.1579], ["O", 0.8089, 0.4718, 0.868], ["O", 0.5117, 0.1355, 0.0868], ["O", 0.7038, 0.5686, 0.049], ["Sc", 0.4232, 0.5083, 0.6474], ["O", 0.2438, 0.1449, 0.2018], ["Al", 0.1588, 0.969, 0.6056], ["O", 0.8, 0.5627, 0.3012], ["O", 0.0751, 0.6215, 0.6465], ["Al", 0.212, 0.6801, 0.5473], ["O", 0.3128, 0.9953, 0.6611], ["O", 0.1609, 0.5596, 0.4474], ["O", 0.5449, 0.7963, 0.979], ["Sc", 0.4926, 0.6475, 0.3757], ["Sc", 0.7289, 0.8513, 0.522], ["Al", 0.5775, 0.6676, 0.0701], ["Al", 0.8594, 0.2245, 0.1607], ["O", 0.0536, 0.0472, 0.5105], ["O", 0.9072, 0.9384, 0.8938], ["O", 0.9792, 0.5957, 0.1038], ["Sc", 0.4592, 0.4121, 0.9207], ["O", 0.9032, 0.7942, 0.5482], ["Sc", 0.2545, 0.4332, 0.3633], ["Sc", 0.298, 0.5765, 0.1289], ["O", 0.1427, 0.4561, 0.2183], ["O", 0.9868, 0.7276, 0.3009], ["O", 0.5663, 0.9465, 0.5359], ["Sc", 0.4052, 0.0857, 0.2959], ["O", 0.2181, 0.7347, 0.1655], ["O", 0.6655, 0.7058, 0.438], ["O", 0.9256, 0.4607, 0.4569], ["O", 0.0915, 0.9692, 0.2857], ["Sc", 0.9839, 0.5432, 0.3124], ["Al", 0.5464, 0.2794, 0.1594], ["O", 0.7057, 0.3183, 0.1545], ["O", 0.8997, 0.3451, 0.0427], ["O", 0.7556, 0.1736, 0.7724], ["O", 0.9657, 0.1245, 0.0738], ["O", 0.949, 0.2401, 0.296], ["Sc", 0.8602, 0.9672, 0.0639], ["O", 0.3047, 0.641, 0.6825], ["Al", 0.2058, 0.3217, 0.8095], ["Sc", 0.7415, 0.5308, 0.4751], ["O", 0.9241, 0.3056, 0.6235], ["O", 0.8057, 0.8992, 0.3609], ["Sc", 0.9183, 0.7093, 0.697], ["O", 0.7772, 0.0844, 0.1954], ["O", 0.625, 0.3341, 0.9413], ["O", 0.5421, 0.5113, 0.5013], ["Sc", 0.6069, 0.1527, 0.905], ["Sc", 0.5575, 0.9441, 0.1162], ["O", 0.4099, 0.2118, 0.8711], ["O", 0.3255, 0.4325, 0.7926], ["Sc", 0.8919, 0.3136, 0.792], ["O", 0.4947, 0.2035, 0.6119], ["Sc", 0.6475, 0.0911, 0.6297], ["O", 0.0663, 0.9281, 0.7273], ["O", 0.5477, 0.5371, 0.7858], ["O", 0.35, 0.3785, 0.522], ["O", 0.6812, 0.0003, 0.976], ["O", 0.0325, 0.8555, 0.0709], ["Sc", 0.0066, 0.8765, 0.419], ["Al", 0.3963, 0.1277, 0.7272], ["Sc", 0.8663, 0.268, 0.4595], ["Al", 0.7099, 0.5654, 0.782], ["O", 0.7076, 0.3518, 0.4632], ["Al", 0.0725, 0.1442, 0.9615], ["O", 0.2478, 0.2161, 0.6938], ["Sc", 0.0694, 0.4298, 0.057], ["O", 0.2942, 0.124, 0.4371], ["O", 0.3836, 0.5312, 0.2839], ["O", 0.3797, 0.9507, 0.1594], ["Sc", 0.0496, 0.4418, 0.5818], ["Sc", 0.5312, 0.3192, 0.4698], ["O", 0.791, 0.5762, 0.6462], ["O", 0.197, 0.5269, 0.9829], ["Sc", 0.0962, 0.8652, 0.8921], ["O", 0.5718, 0.9958, 0.291], ["O", 0.7488, 0.1141, 0.4697]]}, "run_times": ["r²SCAN and HSE06 on the channel's crystal in our DFT code (8 atoms): 59 s on 16 vCPUs (AMD EPYC).", "melt and quench of the insulator on the channel with PET-MAD, 10 runs (300 atoms): 729 to 1,687 s each on 16 vCPUs (AMD EPYC, Intel Xeon).", "r²SCAN relaxation of the stack in our DFT code, 10 runs (300 atoms): 378 to 933 s each on 16 vCPUs (AMD EPYC, Intel Xeon).", "melt, quench and vibrations of the glass with PET-MAD, on its energy's gradient, 6 runs (110 atoms): 1,768 to 1,846 s each on 4 vCPUs (Intel Xeon).", "r²SCAN relaxation of the glass in our DFT code, 6 runs (110 atoms): 106 to 324 s each on 16 vCPUs (AMD EPYC, Intel Xeon).", "levels of the glass in our DFT code, once with HSE06 and twice with dielectric-dependent PBE0, 6 runs (110 atoms): 231 to 377 s each on 16 vCPUs (AMD EPYC, Intel Xeon)."]}